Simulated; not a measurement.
{"formula": "LuIn2Sn", "space_group": "P4/mmm", "property": "relaxed structure and formation energy", "method": {"name": "r²SCAN", "program": "dft", "known_error": "On alloys and other crystals with few anions or none in our tests, it missed measured formation enthalpies by 0.05 eV per atom and volumes by 1.5% on average. Its competing phases and elements may have used any of our builds. Put on one zero, their energies agreed within 0.13 meV per atom in nine of ten, but about one magnetic run in fifty ended in another state."}, "notes": ["A learned potential took the relaxation's first steps, and DFT finished it. No distortion of lower symmetry was looked for, except any that an order of spins or orbitals brings, so the crystal may be unstable against one.", "The values with spin–orbit coupling rest on a further run, with no atom moved. All the others leave it out.", "The hull is built from a list of measured and predicted phases of these elements, in the same method. Most of those were relaxed by a learned potential and then loosely by DFT, which in a few left the potential's cell as it was.", "The states at the Fermi level are averaged over about 0.1 eV.", "The formation energy is relative to hcp Lu (ferromagnetic in r²SCAN, unlike the real metal; the moments lower that metal by about 25 meV per Lu atom), tetragonal In and grey Sn.", "Our list of phases has no other structure of this formula, so none was compared.", "r²SCAN puts grey tin, the reference for Sn, about 0.1 eV per atom too far below white tin, the metal (against the real difference in Mehl et al., arXiv:2010.07168). So a metal's formation energy can be about 0.1 eV too high for each Sn atom, as our fit to measured intermetallics also finds, with a wide scatter. That changes its energy above the hull only where elemental Sn is a competing phase."], "structure": {"cell": {"a": 4.491, "c": 4.807}, "sites": [["Lu", "1a", 0, 0, 0], ["In", "2e", 0, 0.5, 0.5], ["Sn", "1c", 0.5, 0.5, 0]], "relaxed_in": "r²SCAN", "before_relaxation": {"source": "a calculated one, made by putting other elements into a structure from the Materials Project or the Crystallography Open Database and relaxing it with the learned potential PET-OMat", "space_group": "P4/mmm", "cell": {"a": 4.611, "c": 4.702}, "sites": [["Lu", "1a", 0, 0, 0], ["In", "2e", 0, 0.5, 0.5], ["Sn", "1c", 0.5, 0.5, 0]]}}, "values": {"formation_energy_eV_per_atom": -0.381, "energy_above_hull_meV_per_atom": 26, "cohesive_energy_eV_per_atom": 3.48, "band_gap_eV": 0.0, "states_at_fermi_level_per_eV_per_atom": 0.43, "unenhanced_sommerfeld_coefficient_mJ_per_K2_per_mol_of_atoms": 1.02, "density_g_per_cm3": 8.96, "volume_Å3_per_atom": 24.24, "magnetic_order": "none", "formation_energy_with_spin_orbit_eV_per_atom": -0.382, "band_gap_with_spin_orbit_eV": 0.0, "states_at_fermi_level_with_spin_orbit_per_eV_per_atom": 0.44, "dimensions_of_bonding": 3, "is_polar": false, "nearest_neighbours_Å": {"In–In": 3.18, "Lu–Sn": 3.18}, "neighbours": {"Lu": "4 Sn at 3.18 Å and 8 In at 3.29 Å [cuboctahedron]", "In": "4 In at 3.18 Å, 4 Lu at 3.29 Å and 4 Sn at 3.29 Å [cuboctahedron]", "Sn": "4 Lu at 3.18 Å and 8 In at 3.29 Å [cuboctahedron]"}, "lowest_mixture_of_other_formulas": [{"formula": "LuIn3", "space_group": "Pm-3m", "share_of_atoms": 0.667, "formation_energy_eV_per_atom": -0.421, "structure_is_from": "the Materials Project"}, {"formula": "LuSn2", "space_group": "Cmcm", "share_of_atoms": 0.25, "formation_energy_eV_per_atom": -0.507, "structure_is_from": "the Materials Project"}, {"formula": "Sn", "share_of_atoms": 0.083}], "energy_above_that_mixture_meV_per_atom": 26}, "notes_on_the_results": {"notes": ["No lower state came from starting with parallel or opposed spins."]}, "run_times": {"relaxation_and_ground_state": ["The learned potential PET-MAD, first guess at the structure, which DFT may not use (4 atoms): 9 s on 4 vCPUs (AMD EPYC).", "r²SCAN single point, 12 runs: from 4 s (4 atoms, 5×5×5 k-mesh, spin-polarised) to 18 s (8 atoms, 196 k-points, spin-polarised, light settings) on 4 vCPUs, summing to 96 s.", "r²SCAN relaxation, 2 runs (4 atoms, 5 steps): 20 s (392 k-points) and 40 s (2,178 k-points) on 4 vCPUs.", "r²SCAN single point with band energies (4 atoms, 432 k-points, bands at 228 k-points): 11 s on 4 vCPUs (Intel Xeon 6975P-C).", "r²SCAN single point with density of states (4 atoms, 1,458 k-points): 14 s on 4 vCPUs (Intel Xeon 6975P-C).", "r²SCAN+SOC single point with density of states (4 atoms, 1,458 k-points): 11 s on 16 vCPUs (AMD EPYC).", "Together these used 16 vCPU-minutes."]}}